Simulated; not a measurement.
{"formula": "La3Re2O9", "space_group": "P-1", "property": "dielectric response", "method": {"name": "r²SCAN perturbation theory, at 0 K", "program": "dft"}, "notes": ["In our tests on crystals that have gaps under 1.5 eV and no Pb or Bi, the electronic permittivity was up to 40% off.", "The indices and the reflectance, at normal incidence, hold well below the gap and above the vibrations, and the polarisability is by Clausius and Mossotti's relation. A single permittivity is a mean over directions, and the single index and the reflectance follow from the mean electronic permittivity. The principal indices are listed lowest first, and the birefringence is their spread.", "Tensors have x along a and y in the plane of a and b, and a Born tensor is that of the atom at its site's listed position, with a row for each direction of the field. An element's sites are numbered in the structure's order.", "The listed frequencies are harmonic, at Γ and transverse, with each degenerate set given once. Stability away from Γ wasn't calculated.", "The values leave out spin–orbit coupling."], "caution": "Some of these results are doubtful; see the notes after them.", "structure": {"cell": {"a": 5.674, "b": 6.87, "c": 11.158, "alpha": 77.57, "beta": 75.65, "gamma": 69.14}, "sites": [["La", "2i", 0.0043, 0.2229, 0.2691], ["La", "2i", 0.2244, 0.1632, 0.8824], ["La", "2i", 0.2819, 0.5944, 0.3811], ["Re", "2i", 0.3574, 0.1211, 0.5701], ["Re", "2i", 0.49, 0.6103, 0.9096], ["O", "2i", 0.068, 0.1145, 0.7099], ["O", "2i", 0.1175, 0.2518, 0.4608], ["O", "2i", 0.1476, 0.8103, 0.9356], ["O", "2i", 0.1806, 0.5098, 0.1884], ["O", "2i", 0.3029, 0.4152, 0.5904], ["O", "2i", 0.3602, 0.4797, 0.8162], ["O", "2i", 0.3723, 0.8221, 0.576], ["O", "2i", 0.3885, 0.1725, 0.0727], ["O", "2i", 0.416, 0.9402, 0.3144]], "relaxed_in": "r²SCAN", "starting_structure": "a measured one from the Crystallography Open Database"}, "values": {"static_permittivity": 25.4, "electronic_permittivity": 6.1, "ionic_permittivity": 19.3, "refractive_index": 2.47, "principal_refractive_indices": [2.371, 2.445, 2.59], "birefringence": 0.219, "reflectance_below_the_gap": 0.18, "electronic_polarisability_Å3_per_formula_unit": 29.3, "static_permittivity_tensor": [[27.1, 0.3, 0.6], [0.3, 27.1, 2.1], [0.6, 2.1, 21.9]], "electronic_permittivity_tensor": [[6.32, -0.31, 0.42], [-0.31, 5.97, -0.01], [0.42, -0.01, 6.02]], "born_charges_e": [{"site": "La1", "mean": 4.63, "tensor": [[5.69, 0.37, 0.02], [0.08, 3.6, -0.88], [-0.03, -1.16, 4.61]]}, {"site": "La2", "mean": 4.71, "tensor": [[4.05, 0.29, 0.16], [0.33, 5.05, 0.88], [0.23, 0.51, 5.04]]}, {"site": "La3", "mean": 4.33, "tensor": [[4.44, -0.4, -0.09], [-0.08, 4.62, -0.5], [0.13, 0.31, 3.92]]}, {"site": "Re1", "mean": 4.82, "tensor": [[5.09, 0.03, 0.64], [-0.04, 4.99, -0.61], [0.61, -0.33, 4.38]]}, {"site": "Re2", "mean": 3.8, "tensor": [[5.48, 0.16, -0.28], [0.15, 4.35, 2.15], [-0.23, 2.53, 1.56]]}, {"site": "O1", "mean": -2.63, "tensor": [[-2.83, 0.01, 0.58], [0.48, -1.89, -0.56], [0.64, -0.07, -3.17]]}, {"site": "O2", "mean": -2.5, "tensor": [[-3.18, 0.78, -1.32], [1.12, -2.27, 1.25], [-0.44, 0.26, -2.05]]}, {"site": "O3", "mean": -2.46, "tensor": [[-2.88, 0.93, 0.37], [1.05, -3.09, -0.64], [-0.01, -0.04, -1.42]]}, {"site": "O4", "mean": -2.46, "tensor": [[-2.95, 0.29, 0.94], [0.13, -1.91, -0.68], [1.3, -1.04, -2.51]]}, {"site": "O5", "mean": -2.6, "tensor": [[-2.18, -0.16, -0.42], [-0.7, -3.87, 0.31], [-0.55, -0.3, -1.74]]}, {"site": "O6", "mean": -2.56, "tensor": [[-2.98, -0.83, -0.72], [-0.66, -2.32, -0.72], [-1.11, -1.21, -2.39]]}, {"site": "O7", "mean": -2.13, "tensor": [[-2.14, -0.5, 1.09], [-0.62, -2.41, 0.42], [0.71, 0.15, -1.85]]}, {"site": "O8", "mean": -2.46, "tensor": [[-2.77, -0.92, -0.21], [-0.97, -3.07, -0.49], [0.15, -0.05, -1.54]]}, {"site": "O9", "mean": -2.49, "tensor": [[-2.85, -0.03, -0.76], [-0.29, -1.78, 0.08], [-1.41, 0.44, -2.84]]}], "infrared_active_frequencies_cm-1": [66, 78, 96, 104, 107, 119, 125, 129, 135, 150, 155, 162, 194, 210, 233, 241, 275, 279, 293, 298, 311, 321, 350, 358, 372, 401, 422, 451, 461, 473, 496, 532, 545, 566, 594, 600, 626, 656, 708], "permittivity_that_each_adds": [1.07, 0.16, 0.91, 1.2, 0.66, 0.55, 0.95, 1.73, 0.48, 1.76, 1.33, 1.75, 0.47, 0.12, 0.14, 0.11, 0.33, 0.07, 0.91, 0.45, 0.16, 0.87, 0.44, 0.31, 0.31, 0.04, 0.42, 0.06, 0.01, 0.07, 0.1, 0.25, 0.08, 0.09, 0.27, 0.28, 0.17, 0.17, 0.01], "other_optical_frequencies_cm-1": [75, 75, 85, 91, 103, 108, 117, 126, 137, 155, 166, 174, 177, 194, 203, 222, 262, 269, 275, 283, 288, 306, 313, 324, 343, 366, 381, 398, 431, 450, 465, 477, 487, 526, 548, 568, 584, 586, 624, 637, 749, 767], "highest_polar_longitudinal_frequency_cm-1": 719}, "ground_state": {"method": "r²SCAN", "program": "dft", "energy_above_hull_meV_per_atom": 0, "magnetic_order": "none"}, "notes_on_the_results": {"notes": ["The k-mesh may be coarse for the vibrations. It wasn't refined further, since a small error in their forces would change the static permittivity by under 4%.", "The least direct gap is only 0.52 eV in r²SCAN, whose gaps are usually too narrow, so the electronic permittivity and the figures that grow with it may be too large. In our tests r²SCAN's ε∞ was 7% above measurement in GaAs, but 29% in Cu₂O, whose band edge has d states.", "Of the 19.3 that the ions add to the mean permittivity, 1.76 comes from the vibration at 150 cm⁻¹ (kinetic energy 62% La, 22% O and 16% Re), 1.75 from that at 162 cm⁻¹ (65% La, 25% O and 11% Re) and 1.73 from that at 129 cm⁻¹ (55% La, 31% Re and 14% O). The lowest vibration that adds 0.1 or more is at 66 cm⁻¹ (55% La and 38% Re), and adds 1.07. The polar vibrations' mean frequency, weighted by what each adds and taken over inverse squares, is 136 cm⁻¹.", "The lowest optical vibration's kinetic energy is 55% La and 38% Re, and the highest one's 99% O.", "The structure's symmetry forbids piezoelectricity.", "The remaining notes are on the crystal's structure and ground state.", "In r²SCAN, a gap as narrow as this crystal's is often half the real one, or less."], "on_the_method": {"known_error": "In our tests against measurements, in r²SCAN, electronic permittivities over 5, in transition metals' compounds, were typically 16% too high (12 crystals), and static ones from 20 to 40 were 16% off (20, mostly measured at room temperature)."}}, "run_times": {"this_property": ["r²SCAN DFPT Γ-point phonons, permittivity and Born charges with their ground state (28 atoms, 112 k-points, further k-points of its own for the field's response): 9.1 min on 16 vCPUs (AMD EPYC)."]}}